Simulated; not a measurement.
{"conductor": "Al3Sc (L12)", "fault": "antiphase boundary on (1 1 0), with the vector 1/2[1 -1 0]", "series": ["Planar faults in Al3Sc (L12)"], "method_of_the_energies": "Plane-wave PAW DFT in our DFT code, at 0 K, without vibrations or spin–orbit coupling. The periodic cell has 52 atoms, and two faults about 19 Å apart, which an inversion makes alike. r²SCAN relaxed its atoms (to 0.015 eV/Å, on a coarser mesh, and without the program's test for saddles) and its third vector. The energies are single points on a mesh of 512 k-points in the whole zone, in 2 layers along the normal, with a Gaussian smearing of 0.15 eV extrapolated to none, and with the search for lower electronic states on. Those in PBEsol and RPBE are on r²SCAN's structures, scaled evenly to each method's own bulk volume. The plane waves fade out smoothly around 450 eV in r²SCAN, 450 eV in PBEsol and 450 eV in RPBE. The fault's energy is the excess over the perfect crystal, on the same k-points in the plane, so that much of their error cancels.", "method_of_the_resistance": "Landauer transmission at zero bias between two semi-infinite perfect crystals, from plane-wave PAW DFT in our DFT code, in r²SCAN, PBEsol and LAK (the meta-GGA of Lebeda, Aschebrock and Kümmel), all on one structure. The junction's potential comes from a slab of 68 atoms, with about 15 Å or more of each crystal, k-points that span 38 Å or more, a Gaussian smearing of 0.1 eV and no search for lower electronic states. The program then solved that slab again with Fermi–Dirac occupations at 300 K, on k-points that it chose for an error of 2% in the resistance (216 inequivalent ones in r²SCAN, where the table of runs counts the first run's). Each crystal's potential comes from a bulk run of its own. The plane waves fade out smoothly around 330 eV in r²SCAN, 300 eV in PBEsol and 570 eV in LAK. The conductance per area, G, is averaged over the electrons' energies at 300 K, with the atoms at rest, and is summed over 1,094 inequivalent k-points in r²SCAN, which the program refined. With G₁ and G₂ the perfect crystals' ballistic conductances, the specific resistance is 1/G − (1/G₁ + 1/G₂)/2, a formula that takes the arriving electrons' directions to be randomised. 1 fΩ m² is 10⁻¹⁵ Ω m². The junction is one fault of the periodic cell, cut midway to the next on each side, and not relaxed again.", "structure_found_by": "The crystal above a plane was moved by the vector. r²SCAN relaxed that from a shaken start, in its smallest repeat. So it's the sharp fault, with no search for a wider or rebuilt one.", "tests": "For four faults in Cu, Ru and NiAl, a cell about 1.5 times as long, on finer meshes, changed the energy by under 1% and the resistance by under 3%. On 15 ordered grain boundaries in 11 conductors, 25 Å of each crystal in the slab changed the resistance by at most 0.5%. As a second code, SIESTA with TBtrans repeated 21 of our smaller general boundaries and faults in PBEsol, on the same structures and by the same formula. Of those, 9 had guests, and all were drawn at random. Our DFT code's whole resistance differed from SIESTA's by a median 0.9%, and by at most 19%.", "lab_check": "We found no usable measurement of the resistance of a boundary or fault in such a compound. On elemental metals' clean boundaries this method missed its lab check, as in earlier studies, since real polycrystals resisted up to several times as much. These energies haven't been compared with measurements.", "geometry": {"r²SCAN_lattice_constants_A": [4.087, 4.087, 4.087], "further_slide_as_it_relaxed_A": 0.0}, "energy_J_m2": {"r²SCAN": 0.633, "PBEsol": 0.593, "RPBE": 0.528}, "resistance": {"r²SCAN": {"specific_resistance_fOhm_m2": 1.45, "conductance_per_fOhm_m2": 0.3125, "perfect_crystal's_ballistic_conductance_per_fOhm_m2": 0.572, "percent_of_channels_reflected": 45.4, "program's_estimate_of_the_k_sum's_error_in_the_conductance_percent": 1.4}, "PBEsol": {"specific_resistance_fOhm_m2": 1.45, "conductance_per_fOhm_m2": 0.3136, "perfect_crystal's_ballistic_conductance_per_fOhm_m2": 0.575, "percent_of_channels_reflected": 45.5, "program's_estimate_of_the_k_sum's_error_in_the_conductance_percent": 1.3}, "LAK": {"specific_resistance_fOhm_m2": 1.42, "conductance_per_fOhm_m2": 0.3154, "perfect_crystal's_ballistic_conductance_per_fOhm_m2": 0.571, "percent_of_channels_reflected": 44.7, "program's_estimate_of_the_k_sum's_error_in_the_conductance_percent": 1.3}}, "its_range_across_methods_as_percent_of_their_mean": 2.3, "resistivity_that_one_such_fault_across_a_line_every_10_nm_would_add_uOhm_cm": {"r²SCAN": 14.5, "PBEsol": 14.5, "LAK": 14.2}, "copper_by_the_same_methods": {"of": "the mean of six asymmetric high-angle grain boundaries", "specific_resistance_fOhm_m2": {"r²SCAN": 0.185, "PBEsol": 0.184, "LAK": 0.19}, "this_one's_over_that": {"r²SCAN": 7.8, "PBEsol": 7.9, "LAK": 7.5}}, "the_fault": {"about": "In r²SCAN, against the perfect crystal with as many atoms. An atom is disturbed if its dozen or so nearest neighbours lie, as a root mean square, over 0.29 Å from their places on either side, where one of the wrong element counts as missing.", "repeat's_area_A2": 23.6, "excess_volume_A3_per_A2": 0.19, "disturbed_atoms_per_nm2": 25.4, "thickness_of_their_layer_A": 3.2, "change_in_pairs_within_3.49_A_per_nm2": {"Al–Al": 4.2, "Al–Sc": -8.5, "Sc–Sc": 4.2}, "shortest_distances_A": {"Al–Al": {"here": 2.88, "in_the_bulk": 2.89}, "Al–Sc": {"here": 2.84, "in_the_bulk": 2.89}, "Sc–Sc": {"here": 3.18, "in_the_bulk": 4.09}}, "roomiest_hole's_distance_to_its_atoms_A": {"here": 2.05, "in_the_bulk": 2.04}}, "structure": {"repeat_in_the_plane_A": [[4.0866, 0.0, 0.0], [0.0, 5.7793, 0.0]], "lower_crystal": {"fills_the_heights_below_A": -0.722, "vectors_A": [[-4.0866, 0.0, 0.0], [0.0, -5.7793, 0.0], [0.0, 2.8896, 2.8897]], "atoms_A": [["Sc", 0.0, 2.89, -2.89], ["Al", -2.043, 4.334, -1.445], ["Al", -2.043, 1.445, -1.445], ["Al", 0.0, 2.89, 0.0]]}, "atoms_between_A": [["Al", 0.0, 2.89, 0.0], ["Sc", 0.0, 0.0, 0.0], ["Al", 2.043, 1.443, 1.449], ["Al", 2.043, 4.335, 1.449], ["Sc", -0.001, 2.888, 2.892], ["Al", -0.001, -0.001, 2.894], ["Al", 2.042, 4.333, 4.347], ["Al", 2.042, 1.444, 4.347], ["Al", -0.002, 2.889, 5.783], ["Sc", -0.002, -0.001, 5.816], ["Al", 2.042, 1.44, 7.259], ["Al", 2.041, 4.34, 7.259], ["Sc", -0.002, 2.891, 8.619], ["Al", -0.002, 0.001, 8.755], ["Al", 2.041, 1.441, 10.21], ["Al", 2.041, 4.343, 10.21], ["Al", -0.002, 0.003, 11.667], ["Sc", -0.002, 2.893, 11.801], ["Al", 2.041, 4.342, 13.162], ["Al", 2.041, 1.443, 13.162], ["Sc", -0.003, 0.003, 14.603], ["Al", -0.002, 2.893, 14.639], ["Al", 2.04, 1.446, 16.074], ["Al", 2.041, 4.338, 16.074], ["Al", -0.003, 0.002, 17.526], ["Sc", -0.003, 2.892, 17.532], ["Al", 2.04, 4.335, 18.975], ["Al", 2.04, 1.445, 18.975]], "upper_crystal": {"fills_the_heights_above_A": 19.698, "vectors_A": [[-4.0866, 0.0, 0.0], [0.0, -5.7793, 0.0], [0.0, 2.8896, 2.8897]], "atoms_A": [["Sc", 4.084, -2.889, 17.53], ["Al", 2.04, -1.444, 18.975], ["Al", 2.04, -4.334, 18.975], ["Al", 4.084, -2.889, 20.42]]}}, "run_times": ["r²SCAN relaxation of the bulk, in our DFT code (4 atoms): 6 s on 16 vCPUs (AMD EPYC).", "r²SCAN relaxation of the faulted cell, in our DFT code (52 atoms): 8 s on one H200.", "r²SCAN single points of the grains' perfect crystals, in our DFT code (4 atoms): 6 s on one H100.", "r²SCAN single point of the bicrystal, in our DFT code (52 atoms): 29 s on one H200.", "r²SCAN single points of the grains' perfect crystals, in our DFT code (4 atoms): 17 s on one H200.", "PBEsol relaxation of the bulk, in our DFT code (4 atoms): 6 s on 16 vCPUs (AMD EPYC).", "PBEsol single point of the bicrystal, in our DFT code (52 atoms): 19 s on one H200.", "PBEsol single points of the grains' perfect crystals, in our DFT code (4 atoms): 13 s on one H200.", "RPBE relaxation of the bulk, in our DFT code (4 atoms): 6 s on 16 vCPUs (AMD EPYC).", "RPBE single point of the bicrystal, in our DFT code (52 atoms): 22 s on one H200.", "RPBE single points of the grains' perfect crystals, in our DFT code (4 atoms): 11 s on one H200.", "r²SCAN transmission in our DFT code (68 atoms): 59 s on one H200.", "PBEsol transmission in our DFT code (68 atoms): 49 s on one H200.", "LAK transmission in our DFT code (68 atoms): 91 s on one H100."]}